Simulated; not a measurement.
{"formula": "Li2Ba3Cd2As4", "space_group": "P-3m1", "property": "spin–orbit splittings at the band edges", "method": {"name": "r²SCAN with spin–orbit coupling", "program": "dft", "known_error": "In our tests on 11 semiconductors with no atom heavier than tellurium, r²SCAN's split-off energies were typically 5% under the measured ones (in Carrier and Wei, arXiv:cond-mat/0403409), while its gaps are usually too narrow, and its spin splittings have had only one test against measurement (Sakano et al., arXiv:1205.3005)."}, "notes": ["The bands, and so the gap, were made self-consistent with spin–orbit coupling, with no atom moved.", "The crystal has an inversion, which with time reversal keeps every level twofold, so no band's spins are split."], "caution": "The crystal's structure or ground state is in some doubt; see the notes after the results.", "structure": {"cell": {"a": 4.563, "c": 16.489}, "sites": [["Li", "2d", "1/3", "2/3", 0.1346], ["Ba", "1a", 0, 0, 0], ["Ba", "2c", 0, 0, 0.2691], ["Cd", "2d", "1/3", "2/3", 0.5605], ["As", "2d", "1/3", "2/3", 0.3902], ["As", "2d", "1/3", "2/3", 0.8658]], "relaxed_in": "r²SCAN+rVV10", "starting_structure": "a calculated one from the Alexandria database"}, "values": {"r²SCAN_gap_without_the_coupling_eV": 0.68, "r²SCAN_gap_with_the_coupling_eV": 0.59, "valence_top_at": "Γ", "conduction_bottom_at": "A", "valence_split_off_energy_eV": 0.28, "valence_spin_splitting_meV": 0, "valence_spin_splitting_coefficient_α_eV_Å": 0, "conduction_spin_splitting_meV": 0, "conduction_spin_splitting_coefficient_α_eV_Å": 0}, "ground_state": {"method": "r²SCAN+rVV10", "program": "dft", "energy_above_hull_meV_per_atom": 28, "magnetic_order": "none"}, "notes_on_the_results": {"notes": ["Without the coupling, the valence edge at Γ has three levels within 73 meV. With it, the second pair of levels there lies 42 meV lower than the first, and the third 304 meV lower. That fits one threefold level which the crystal field has split, with a split-off energy of 276 meV, though the levels' orbitals weren't examined.", "Without the coupling, the conduction edge isn't a threefold level that lies clear of the other bands, so it gets no split-off energy.", "The remaining notes are on the crystal's structure and ground state.", "At its size, the gap in r²SCAN+rVV10 is typically 20 to 40% too narrow, by our tests, and can be under half the real one."]}, "run_times": {"this_property": ["r²SCAN single point, 2 runs (11 atoms): 13 s (36 k-points) and 25 s (192 k-points) on 4 vCPUs (Intel Xeon).", "r²SCAN single point with band energies (11 atoms, 98 k-points, bands at 70 k-points): 9 s on 16 vCPUs (Intel Xeon).", "r²SCAN single point with band energies (11 atoms, 98 k-points, bands at 8 k-points): 11 s on 4 vCPUs (Intel Xeon).", "r²SCAN+SOC single point with band energies (11 atoms, 72 k-points, with a search for the band edges over many further k-points): 16 s on 16 vCPUs (Intel Xeon).", "Together these used 9.9 vCPU-minutes."]}}